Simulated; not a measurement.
{"formula": "Ti3ZnIn2", "space_group": "P4/mmm", "property": "relaxed structure and formation energy", "method": {"name": "r²SCAN", "program": "dft", "known_error": "On alloys and other crystals with few anions or none in our tests, it missed measured formation enthalpies by 0.05 eV per atom and volumes by 1.5% on average. Its competing phases and elements may have used any of our builds. Put on one zero, their energies agreed within 0.13 meV per atom in nine of ten, but about one magnetic run in fifty ended in another state."}, "notes": ["A learned potential took the relaxation's first steps, and DFT finished it. No distortion of lower symmetry was looked for, except any that an order of spins or orbitals brings, so the crystal may be unstable against one.", "The hull is built from a list of measured and predicted phases of these elements, in the same method. Most of those were relaxed by a learned potential and then loosely by DFT, which in a few left the potential's cell as it was.", "In our tests the cohesive energies of 22 transition metals missed by 0.4 eV per atom on average, and a compound carries its elements' errors in proportion.", "The states at the Fermi level are averaged over about 0.1 eV.", "A label such as Ti1 counts that element's sites, in the structure's order.", "The formation energy is relative to ω-Ti (lower in r²SCAN than its usual form), hcp Zn and tetragonal In.", "Our list of phases has no other structure of this formula, so none was compared.", "r²SCAN can give a metal moments that are too large, or that the real one lacks, and can choose the wrong order."], "caution": "Some of these results are doubtful; see the notes after them.", "values": {"formation_energy_eV_per_atom": -0.257, "energy_above_hull_meV_per_atom": 19, "cohesive_energy_eV_per_atom": 3.64, "band_gap_eV": 0.0, "states_at_fermi_level_per_eV_per_atom": 0.45, "unenhanced_sommerfeld_coefficient_mJ_per_K2_per_mol_of_atoms": 1.07, "density_g_per_cm3": 6.78, "volume_Å3_per_atom": 17.9, "magnetic_order": "ferrimagnetic", "kind_of_order_is_decided_in_this_method": false, "net_moment_μB_per_formula_unit": 1.5, "dimensions_of_bonding": 3, "is_polar": false, "nearest_neighbours_Å": {"Ti–Zn": 2.77, "In–In": 2.94, "Ti–Ti": 2.94}, "neighbours": {"Ti1": "4 Ti at 2.94 Å and 8 In at 3.00 Å [cuboctahedron]", "Ti2": "4 Zn at 2.77 Å, 4 Ti at 2.94 Å and 4 In at 3.04 Å [cuboctahedron]", "Zn": "8 Ti at 2.77 Å and 4 Zn at 2.94 Å [cuboctahedron]", "In": "4 In at 2.94 Å and 8 Ti (4 at 3.00 and 4 at 3.04 Å) [cuboctahedron]"}, "lowest_mixture_of_other_formulas": [{"formula": "Ti2ZnIn", "space_group": "P4/mmm", "share_of_atoms": 0.667, "formation_energy_eV_per_atom": -0.283, "structure_is_from": "Alexandria"}, {"formula": "TiIn", "space_group": "P4/mmm", "share_of_atoms": 0.333, "formation_energy_eV_per_atom": -0.263, "structure_is_from": "the Materials Project"}], "energy_above_that_mixture_meV_per_atom": 19}, "structure": {"cell": {"a": 2.942, "c": 12.405}, "sites": [["Ti", "1a", 0, 0, 0], ["Ti", "2g", 0, 0, 0.3526], ["Zn", "1d", 0.5, 0.5, 0.5], ["In", "2h", 0.5, 0.5, 0.1744]], "relaxed_in": "r²SCAN", "before_relaxation": {"source": "a calculated one from the Alexandria database", "space_group": "P4/mmm", "cell": {"a": 2.944, "c": 12.452}, "sites": [["Ti", "1a", 0, 0, 0], ["Ti", "2g", 0, 0, 0.3529], ["Zn", "1d", 0.5, 0.5, 0.5], ["In", "2h", 0.5, 0.5, 0.1755]]}}, "notes_on_the_results": {"notes": ["The relaxed crystal is itself among the listed phases, one from Alexandria.", "The magnetic order is undecided, since the lowest states are too close to rank with confidence."]}, "run_times": {"relaxation_and_ground_state": ["The learned potential PET-MAD, first guess at the structure, which DFT may not use (6 atoms): 19 s on 4 vCPUs (Intel Xeon).", "r²SCAN single point, 14 runs: from 7 s (6 atoms, 98 k-points, spin-polarised) to 29 s (6 atoms, 512 k-points, spin-polarised, light settings) on 4 vCPUs (AMD EPYC), summing to 4.5 min.", "r²SCAN single point, 7 runs (spin-polarised): from 10 s (12 atoms, 200 k-points, light settings) to 25 s (24 atoms, 128 k-points, light settings) on 16 vCPUs (AMD EPYC), summing to 2.2 min.", "r²SCAN relaxation (6 atoms, 324 k-points, spin-polarised, 5 steps): 11 s on 4 vCPUs (AMD EPYC).", "r²SCAN relaxation, 2 runs (spin-polarised, 4 steps): 16 s (6 atoms, 784 k-points) and 26 s (12 atoms, 392 k-points) on 16 vCPUs (AMD EPYC).", "r²SCAN single point with band energies (6 atoms, 784 k-points, bands at 207 k-points, spin-polarised): 15 s on 16 vCPUs (AMD EPYC).", "Together these used 71 vCPU-minutes."]}}